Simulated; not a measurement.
{"material": "amorphous SiO₂/largely crystalline HfO₂ with an oxide layer of 75% Ca and 25% Sn", "family": "dipole layers between amorphous silica and largely crystalline hafnia", "design": {"dopant": "Sn", "codopant": "Ca", "share": 75}, "added_cations_1e14_per_cm2": {"Ca": 5.44, "Sn": 1.81}, "method": "Learned potentials made this structure. NEP89 quenched the two films, and PET-MAD relaxed them, and then, with every mass set to 25 u, melted the middle of the stack at 5000 K, held it at 3200 K for 4.5 ps, cooled it to 1400 K in 9 ps and then to 100 K, and relaxed it. r²SCAN at 500 eV (PAW, Γ point, dipole correction) then relaxed it for up to 12 steps, towards 0.12 eV/Å. Atoms tagged 0 stayed where the potentials put them, and those tagged 2 moved as one body. The undoped stacks' and crystalline oxides' values were calculated beforehand in the DFT code, with the same PAW files. A threshold shift is the vacuum step of a blank, which is the same stack with a layer of HfO₂, less this stack's.", "check_against_measurements": "This method missed its check: for six elements, differences between mean shifts were 0.32 V off, where 0.25 was allowed and predicting no change gives 0.44. That supports a large change's direction, and not its size. The other quantities are unchecked. No measured shift was compared for Ca. No measured shift was compared for Sn.", "limits": "There is no silicon channel, gate metal or fixed charge, and the layer was put at the interface by hand. The potentials have no explicit long-range electrostatics. PET-MAD's energies favour large dipoles more than r²SCAN's do, so it probably exaggerates differences between layers. The slab's free faces can set its gap. The melt's height is fixed by an assumed volume for each oxide, which the added thickness mostly repeats.", "note": "This is one small glass. Its step scatters from glass to glass by 0.6 to 1.2 V, depending on the layer, so only the mean of many is a prediction. A state's shares are as the DFT code divides it among the atoms, and another division would give other shares.", "zero_of_the_shifts": "The blank only adds HfO₂ to HfO₂, which should shift nothing, yet its vacuum step lies 0.26 ± 0.05 V from that of the stack with no layer, for an unknown cause. So the zero of these shifts is unsure by about that much, and those from the blank were mostly more negative than the measured ones.", "threshold_shift_of_all_cells_V": {"mean": -0.666, "standard_error": 0.08, "cells": 123, "mean_from_the_stack_with_no_layer": -0.394}, "r2SCAN": {"vacuum_step_hafnia_less_silica_eV": -0.145, "slab_gap_eV": 3.692, "highest_filled_state_shares": {"O": 0.96, "Si": 0.0, "Hf": 0.04, "Sn": 0.0, "Ca": 0.0}, "lowest_empty_state_shares": {"O": 0.61, "Si": 0.07, "Hf": 0.05, "Sn": 0.19, "Ca": 0.08}, "threshold_shift_V": -1.495, "largest_force_left_eV_per_angstrom": 0.081, "dopants": {"Ca": {"effective_coordination_number": 4.69, "oxygen_bond_angstrom": 2.37, "share_of_its_oxygens_on_Si": 0.62, "share_of_its_oxygens_on_Hf": 0.42}, "Sn": {"effective_coordination_number": 5.87, "oxygen_bond_angstrom": 2.064, "share_of_its_oxygens_on_Si": 0.55, "share_of_its_oxygens_on_Hf": 0.36}}, "Si_O_Si_bridges": 41, "oxygens_on_one_Si": 14, "O_O_bonds": 0}, "HSE06_on_that_structure": {"vacuum_step_hafnia_less_silica_eV": -0.25, "slab_gap_eV": 4.776}, "structure_from_the_learned_potentials": {"cell_angstrom": [10.5, 10.5, 29.0], "elements": "O O Si O Si O Si O O O O Si O Si O O Si O O O O O O Si O O O O Si O O O Si Si Si O O Si O O Si O Si O O Si Si O O Si O Si Si O Si Si O O O O O O O O O O O Si O O Si Si O O Hf Hf O O O Hf Hf O O O O Hf Hf O Hf O Hf Hf O O O O O O O Hf Hf O O O O O O O O O Hf Hf O O O Hf Hf O O Hf O Hf O O O O Hf O Hf Hf O Hf Hf O O O O O Hf O Hf O O O Sn O O O O O Ca O Sn Ca O O O Ca Ca Ca Ca O", "tags": "000011001110110101010000001100001000010110110011101011110100011001001010111221221112122122212111212211112111122112121222212221112221122212121221111111111111111111", "positions_angstrom": [[2.664, 7.051, 7.644], [5.564, 3.476, 8.116], [6.219, 0.589, 7.145], [2.446, 10.055, 9.055], [3.947, 3.385, 12.08], [8.146, 9.77, 9.97], [6.163, 3.412, 6.615], [1.375, 8.033, 5.611], [7.812, 4.708, 13.016], [6.704, 6.522, 10.16], [10.448, 6.994, 12.368], [8.824, 4.387, 7.433], [5.147, 6.2, 12.264], [9.982, 10.375, 13.832], [7.292, 1.156, 8.258], [0.23, 4.091, 12.636], [5.41, 6.345, 6.122], [4.159, 7.136, 9.989], [6.736, 7.254, 5.812], [0.213, 10.445, 10.291], [0.376, 8.959, 7.863], [8.032, 5.595, 8.113], [9.531, 3.603, 8.673], [0.558, 3.048, 8.695], [3.46, 4.846, 8.694], [6.916, 9.828, 6.411], [8.86, 9.919, 14.949], [5.842, 0.511, 10.537], [0.179, 8.973, 6.264], [4.008, 6.889, 5.427], [3.392, 2.081, 8.716], [5.607, 4.732, 5.798], [1.224, 4.249, 11.351], [7.649, 8.38, 6.603], [3.836, 6.4, 8.571], [9.908, 4.815, 6.292], [5.872, 1.86, 6.148], [9.22, 10.471, 10.95], [5.21, 6.528, 7.72], [1.14, 8.084, 10.258], [5.419, 10.106, 11.904], [7.77, 8.082, 8.213], [5.462, 7.12, 11.006], [9.244, 7.025, 10.02], [9.162, 8.438, 5.965], [3.307, 0.58, 8.093], [7.91, 6.805, 9.157], [8.39, 1.438, 10.853], [10.005, 1.485, 13.753], [0.934, 4.253, 6.187], [2.745, 4.517, 11.857], [4.21, 3.451, 8.979], [7.27, 0.666, 9.819], [0.821, 5.497, 10.399], [1.011, 9.365, 9.286], [4.317, 6.434, 15.679], [0.987, 2.714, 5.565], [4.557, 3.279, 10.563], [1.383, 4.032, 7.716], [1.86, 5.415, 5.554], [4.829, 0.07, 7.841], [1.099, 2.989, 10.254], [8.615, 6.911, 14.764], [2.594, 0.757, 6.638], [7.766, 3.491, 6.634], [3.132, 2.251, 12.899], [0.278, 0.039, 5.758], [2.464, 6.873, 6.024], [5.993, 8.553, 11.614], [0.528, 1.597, 7.947], [0.139, 6.904, 10.772], [1.073, 1.298, 6.417], [4.001, 5.172, 14.706], [3.129, 7.571, 15.725], [6.11, 8.848, 19.154], [2.525, 8.742, 23.152], [1.054, 8.745, 21.758], [9.623, 8.267, 17.144], [9.025, 8.753, 21.551], [2.527, 1.74, 23.151], [8.388, 0.479, 16.608], [7.534, 1.983, 15.739], [4.544, 8.675, 18.056], [1.379, 10.493, 23.572], [7.938, 7.793, 19.158], [2.526, 5.238, 23.149], [10.442, 3.491, 22.036], [5.25, 3.406, 19.945], [7.779, 5.244, 23.136], [3.824, 6.991, 23.522], [5.189, 6.993, 22.046], [2.962, 2.293, 17.986], [3.823, 10.491, 23.527], [10.007, 1.364, 17.183], [5.702, 7.029, 14.974], [9.933, 10.454, 19.863], [9.026, 1.743, 21.554], [9.32, 4.331, 15.59], [1.058, 5.241, 21.753], [5.187, 10.492, 22.049], [1.25, 5.334, 19.325], [4.341, 5.989, 17.263], [1.559, 1.4, 18.908], [8.97, 5.348, 17.928], [3.771, 8.746, 21.566], [10.343, 6.79, 19.923], [5.681, 6.848, 19.919], [7.977, 2.41, 18.495], [0.944, 9.718, 13.786], [6.301, 8.744, 21.753], [5.19, 3.492, 22.046], [10.16, 1.784, 19.132], [4.934, 1.927, 17.671], [6.303, 1.741, 21.759], [7.152, 10.256, 18.005], [10.444, 6.993, 22.035], [10.06, 8.62, 19.038], [9.076, 6.996, 23.504], [6.633, 10.49, 23.571], [7.778, 8.744, 23.138], [9.029, 5.244, 21.551], [4.614, 5.246, 19.144], [1.379, 3.493, 23.573], [9.074, 10.495, 23.514], [3.775, 1.739, 21.565], [1.132, 6.161, 17.535], [6.177, 1.772, 19.179], [1.428, 8.877, 18.482], [7.781, 1.741, 23.142], [10.441, 10.495, 22.039], [3.823, 3.488, 23.522], [2.824, 7.726, 17.814], [7.915, 5.888, 19.559], [6.303, 5.244, 21.752], [6.634, 3.496, 23.567], [1.381, 6.99, 23.567], [0.636, 6.012, 14.809], [9.074, 3.494, 23.507], [9.884, 6.422, 16.391], [3.775, 5.238, 21.566], [7.77, 3.831, 16.81], [1.057, 1.744, 21.757], [6.635, 6.994, 23.566], [2.838, 4.073, 18.817], [9.542, 5.552, 13.583], [2.482, 2.573, 16.154], [6.346, 4.283, 15.563], [0.075, 3.669, 19.847], [6.6, 4.898, 18.402], [5.491, 0.063, 19.976], [1.848, 7.626, 13.822], [3.855, 9.95, 12.082], [6.003, 5.276, 13.813], [0.725, 3.096, 14.852], [2.904, 6.532, 19.46], [6.334, 0.148, 13.131], [5.313, 3.5, 13.018], [7.651, 2.179, 13.276], [7.223, 8.562, 13.94], [4.46, 2.841, 15.106], [2.043, 0.522, 12.131], [9.207, 9.853, 12.426]]}, "structure_after_r2SCAN": {"cell_angstrom": [10.5, 10.5, 29.0], "elements": "O O Si O Si O Si O O O O Si O Si O O Si O O O O O O Si O O O O Si O O O Si Si Si O O Si O O Si O Si O O Si Si O O Si O Si Si O Si Si O O O O O O O O O O O Si O O Si Si O O Hf Hf O O O Hf Hf O O O O Hf Hf O Hf O Hf Hf O O O O O O O Hf Hf O O O O O O O O O Hf Hf O O O Hf Hf O O Hf O Hf O O O O Hf O Hf Hf O Hf Hf O O O O O Hf O Hf O O O Sn O O O O O Ca O Sn Ca O O O Ca Ca Ca Ca O", "tags": "000011001110110101010000001100001000010110110011101011110100011001001010111221221112122122212111212211112111122112121222212221112221122212121221111111111111111111", "positions_angstrom": [[2.664, 7.051, 7.644], [5.564, 3.476, 8.116], [6.219, 0.589, 7.145], [2.446, 10.055, 9.055], [4.021, 3.446, 12.055], [8.115, 9.761, 9.955], [6.163, 3.412, 6.615], [1.375, 8.033, 5.611], [7.915, 4.838, 12.84], [6.724, 6.576, 10.155], [10.518, 6.997, 12.257], [8.824, 4.387, 7.433], [5.104, 6.233, 12.16], [10.096, 10.368, 13.684], [7.292, 1.156, 8.258], [0.303, 4.113, 12.581], [5.41, 6.345, 6.122], [4.153, 7.202, 9.944], [6.736, 7.254, 5.812], [0.206, 10.416, 10.26], [0.376, 8.959, 7.863], [8.032, 5.595, 8.113], [9.531, 3.603, 8.673], [0.558, 3.048, 8.695], [3.46, 4.846, 8.694], [6.916, 9.828, 6.411], [8.976, 10.088, 14.841], [5.825, 0.558, 10.493], [0.179, 8.973, 6.264], [4.008, 6.889, 5.427], [3.392, 2.081, 8.716], [5.607, 4.732, 5.798], [1.277, 4.256, 11.301], [7.649, 8.38, 6.603], [3.836, 6.4, 8.571], [9.908, 4.815, 6.292], [5.872, 1.86, 6.148], [9.216, 10.446, 10.914], [5.21, 6.528, 7.72], [1.209, 8.051, 10.192], [5.405, 10.173, 11.875], [7.77, 8.082, 8.213], [5.46, 7.193, 10.952], [9.3, 7.021, 9.937], [9.162, 8.438, 5.965], [3.307, 0.58, 8.093], [7.93, 6.81, 9.149], [8.414, 1.43, 10.818], [10.254, 1.455, 13.438], [0.934, 4.253, 6.187], [2.804, 4.548, 11.768], [4.21, 3.451, 8.979], [7.267, 0.669, 9.813], [0.866, 5.469, 10.301], [1.025, 9.355, 9.276], [4.451, 6.566, 15.456], [0.987, 2.714, 5.565], [4.601, 3.281, 10.536], [1.383, 4.032, 7.716], [1.86, 5.415, 5.554], [4.829, 0.07, 7.841], [1.13, 2.966, 10.237], [8.731, 7.027, 14.636], [2.594, 0.757, 6.638], [7.766, 3.491, 6.634], [3.229, 2.333, 12.912], [0.278, 0.039, 5.758], [2.464, 6.873, 6.024], [5.967, 8.621, 11.561], [0.528, 1.597, 7.947], [0.195, 6.878, 10.681], [1.073, 1.298, 6.417], [4.135, 5.265, 14.55], [3.288, 7.722, 15.474], [6.304, 9.037, 18.869], [2.75, 8.943, 22.822], [1.28, 8.946, 21.429], [9.881, 8.528, 16.893], [9.25, 8.954, 21.221], [2.752, 1.941, 22.822], [8.594, 0.761, 16.423], [7.723, 2.168, 15.445], [4.787, 8.873, 17.716], [1.604, 10.694, 23.243], [8.144, 8.003, 18.835], [2.751, 5.439, 22.82], [10.668, 3.692, 21.706], [5.434, 3.549, 19.609], [8.004, 5.444, 22.806], [4.049, 7.192, 23.192], [5.414, 7.193, 21.716], [3.27, 2.463, 17.883], [4.048, 10.692, 23.197], [10.287, 1.698, 16.801], [5.832, 7.15, 14.748], [10.115, 10.694, 19.519], [9.251, 1.943, 21.224], [9.515, 4.431, 15.322], [1.283, 5.442, 21.423], [5.412, 10.693, 21.719], [1.489, 5.548, 19.052], [4.53, 6.174, 17.041], [1.806, 1.535, 18.659], [9.184, 5.549, 17.642], [3.996, 8.947, 21.236], [10.519, 6.977, 19.614], [5.892, 7.059, 19.614], [8.227, 2.543, 18.146], [1.028, 9.669, 13.64], [6.526, 8.944, 21.423], [5.415, 3.692, 21.716], [10.44, 2.004, 18.799], [5.215, 2.083, 17.357], [6.528, 1.941, 21.43], [7.355, 10.5, 17.792], [10.669, 7.193, 21.705], [10.278, 8.839, 18.788], [9.301, 7.196, 23.174], [6.858, 10.691, 23.241], [8.003, 8.944, 22.808], [9.254, 5.445, 21.221], [4.826, 5.44, 18.897], [1.604, 3.693, 23.243], [9.299, 10.696, 23.184], [4.0, 1.94, 21.236], [1.372, 6.387, 17.283], [6.426, 1.91, 18.885], [1.652, 9.092, 18.256], [8.006, 1.942, 22.812], [10.666, 10.696, 21.709], [4.048, 3.689, 23.192], [3.028, 7.941, 17.561], [8.155, 6.113, 19.281], [6.528, 5.444, 21.422], [6.859, 3.697, 23.237], [1.606, 7.19, 23.237], [0.796, 6.217, 14.621], [9.299, 3.695, 23.177], [10.106, 6.689, 16.179], [4.0, 5.439, 21.236], [7.972, 4.036, 16.586], [1.282, 1.944, 21.427], [6.86, 7.195, 23.236], [3.049, 4.281, 18.593], [9.656, 5.596, 13.514], [2.71, 2.725, 16.087], [6.503, 4.444, 15.4], [0.297, 3.873, 19.521], [6.843, 5.073, 18.183], [5.635, 0.253, 19.657], [2.062, 7.668, 13.536], [3.839, 10.021, 12.046], [6.122, 5.374, 13.645], [0.835, 3.003, 14.847], [3.121, 6.757, 19.207], [6.357, 0.235, 13.056], [5.438, 3.568, 12.904], [7.738, 2.311, 13.082], [7.339, 8.694, 13.871], [4.67, 2.903, 15.022], [2.044, 0.669, 12.123], [9.208, 9.787, 12.37]]}, "run_times": ["melt and quench of 2 cells with the learned potential PET-MAD, 64 runs (162 atoms): 1,901 to 6,134 s each on 4 vCPUs (AMD EPYC, Intel Xeon).", "r²SCAN relaxation, 128 runs (162 atoms): 123 to 1,045 s each on 16 vCPUs (AMD EPYC, Intel Xeon).", "HSE06 single point, 4 runs (162 atoms): 644 to 1,051 s each on 16 vCPUs (Intel Xeon)."]}